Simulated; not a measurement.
{"series": "added HX (7.8 per nm², or 1 for each (1×1) cell of the unreconstructed face), on bare Si(111), with adatoms and rest atoms (2×2)", "what_changes": "the halogen X", "about": "These values are gathered from the members' own records, and the series may have further members that aren't given here. A pair of members is compared in the methods that have both. The methods disagree on it if two put it in opposite orders, each by more than any stated margin, and it's otherwise too close to tell if one is within that margin. Signs are counted likewise. A percentage is null where the mean size is within the margin. Agreement between methods doesn't show that they're right.", "quantities": [{"quantity": "the mean energy of HX(g) → HX(surface, split or whole), in eV", "methods_and_checks": ["r²SCAN+rVV10, on the lowest structures that a search on learned potentials and DFT's relaxations found. A mean or a change counts from the starting surface. RPBE, rev-vdW-DF2 and HSE06 are single points on the r²SCAN+rVV10 structures and lattice, and of those only rev-vdW-DF2 has dispersion. The cell keeps the untreated lattice, so a modified layer can be strained. Energies have no zero-point, thermal or spin–orbit terms, and none is a barrier. Against measurements, r²SCAN+rVV10 overbound atoms on metals by a mean 12% of their bonds (28% for halogens), where RPBE erred by 5%, and its shifts of levels were off by 38%. Both missed our marks. No binding energy was checked on a semiconductor."], "members": [{"member": "F", "note": "Back bonds broken in the cell: 12. Added atoms that lie beneath a neighbour: 0. Atoms other than H, N, O, S and halogens that lie over 1.2 Å from the starting places that they best match: 5 Si (up to 4.2 Å; 2 lifted by over 1.5 Å, and at most 3.3). Still whole: 0 of the 12 HF.", "r²SCAN+rVV10": -2.3, "RPBE": -1.81, "rev-vdW-DF2": -2.08, "HSE06": -2.13}, {"member": "Cl", "note": "Back bonds broken in the cell: 12. Added atoms that lie beneath a neighbour: 0. Atoms other than H, N, O, S and halogens that lie over 1.2 Å from the starting places that they best match: 4 Si (up to 5.2 Å; 2 lifted by over 1.5 Å, and at most 3.6). Still whole: 0 of the 12 HCl.", "r²SCAN+rVV10": -1.86, "RPBE": -1.3, "rev-vdW-DF2": -1.71, "HSE06": -1.66}, {"member": "Br", "note": "Back bonds broken in the cell: 12. Added atoms that lie beneath a neighbour: 0. Atoms other than H, N, O, S and halogens that lie over 1.2 Å from the starting places that they best match: 4 Si (up to 5.3 Å; 2 lifted by over 1.5 Å, and at most 3.6). Still whole: 0 of the 12 HBr.", "r²SCAN+rVV10": -1.85, "RPBE": -1.23, "rev-vdW-DF2": -1.69, "HSE06": -1.62}], "agreement": {"margin": 0.03, "all methods": {"on_each_member's_sign": {"agree": 3, "disagree": 0}, "on_each_pair's_order": {"agree": 2, "disagree": 0, "too_close_to_tell": 1}}, "RPBE against r²SCAN+rVV10": {"on_each_member's_sign": {"agree": 3, "disagree": 0}, "on_each_pair's_order": {"agree": 2, "disagree": 0, "too_close_to_tell": 1}, "mean_difference": 0.557, "mean_absolute_difference_as_percent_of_the_mean_size": 27.8, "mean_absolute_difference_in_changes_between_members_as_percent_of_their_mean_size": 28.9}, "rev-vdW-DF2 against r²SCAN+rVV10": {"on_each_member's_sign": {"agree": 3, "disagree": 0}, "on_each_pair's_order": {"agree": 2, "disagree": 0, "too_close_to_tell": 1}, "mean_difference": 0.177, "mean_absolute_difference_as_percent_of_the_mean_size": 8.8, "mean_absolute_difference_in_changes_between_members_as_percent_of_their_mean_size": 15.6}, "HSE06 against r²SCAN+rVV10": {"on_each_member's_sign": {"agree": 3, "disagree": 0}, "on_each_pair's_order": {"agree": 2, "disagree": 0, "too_close_to_tell": 1}, "mean_difference": 0.2, "mean_absolute_difference_as_percent_of_the_mean_size": 10.0, "mean_absolute_difference_in_changes_between_members_as_percent_of_their_mean_size": 13.3}}}, {"quantity": "the rise of the vacuum level over the slab's inside, in eV", "methods_and_checks": ["r²SCAN+rVV10, on the lowest structures that a search on learned potentials and DFT's relaxations found. A mean or a change counts from the starting surface. RPBE, rev-vdW-DF2 and HSE06 are single points on the r²SCAN+rVV10 structures and lattice, and of those only rev-vdW-DF2 has dispersion. The cell keeps the untreated lattice, so a modified layer can be strained. Energies have no zero-point, thermal or spin–orbit terms, and none is a barrier. Against measurements, r²SCAN+rVV10 overbound atoms on metals by a mean 12% of their bonds (28% for halogens), where RPBE erred by 5%, and its shifts of levels were off by 38%. Both missed our marks. No binding energy was checked on a semiconductor. A rebuilt layer's shift of levels depends on the structure that its search ended in, which all the methods share. In 76 such layers a second search moved it by a mean 22% (0.24 eV) in r²SCAN+rVV10, and by up to 2 eV, with a change of sign. It moved 78 plain overlayers' shifts by a mean 4%, and seven of those by 0.05 to 0.5 eV."], "members": [{"member": "F", "r²SCAN+rVV10": 0.95, "RPBE": 0.96, "rev-vdW-DF2": 1.0, "HSE06": 1.11}, {"member": "Cl", "r²SCAN+rVV10": 0.63, "RPBE": 0.66, "rev-vdW-DF2": 0.67, "HSE06": 0.77}, {"member": "Br", "r²SCAN+rVV10": 0.54, "RPBE": 0.53, "rev-vdW-DF2": 0.56, "HSE06": 0.67}], "agreement": {"margin": 0.03, "all methods": {"on_each_member's_sign": {"agree": 3, "disagree": 0}, "on_each_pair's_order": {"agree": 3, "disagree": 0}}, "RPBE against r²SCAN+rVV10": {"on_each_member's_sign": {"agree": 3, "disagree": 0}, "on_each_pair's_order": {"agree": 3, "disagree": 0}, "mean_difference": 0.01, "mean_absolute_difference_as_percent_of_the_mean_size": 2.4, "mean_absolute_difference_in_changes_between_members_as_percent_of_their_mean_size": 9.8}, "rev-vdW-DF2 against r²SCAN+rVV10": {"on_each_member's_sign": {"agree": 3, "disagree": 0}, "on_each_pair's_order": {"agree": 3, "disagree": 0}, "mean_difference": 0.0367, "mean_absolute_difference_as_percent_of_the_mean_size": 5.2, "mean_absolute_difference_in_changes_between_members_as_percent_of_their_mean_size": 7.3}, "HSE06 against r²SCAN+rVV10": {"on_each_member's_sign": {"agree": 3, "disagree": 0}, "on_each_pair's_order": {"agree": 3, "disagree": 0}, "mean_difference": 0.143, "mean_absolute_difference_as_percent_of_the_mean_size": 20.3, "mean_absolute_difference_in_changes_between_members_as_percent_of_their_mean_size": 7.3}}}, {"quantity": "the energy to take off SiX₃(g), in eV", "methods_and_checks": ["r²SCAN+rVV10. Each value is one local removal from the lowest structure that a search found, with ligands from within 5 Å. What stays behind was only relaxed, so a value is an upper bound, and can jump by several eV between members with the atom that was within reach and how well its hole heals. All the methods share those structures, so their agreement doesn't make such a jump a trend in etching. None has been checked against a measurement. RPBE, rev-vdW-DF2 and HSE06 are single points on the r²SCAN+rVV10 structures and lattice, and of those only rev-vdW-DF2 has dispersion. The cell keeps the untreated lattice, so a modified layer can be strained. Energies have no zero-point, thermal or spin–orbit terms, and none is a barrier."], "members": [{"member": "F", "note": "Bonds cut: 1 Si–Si. It had 3 of its 3 ligands already.", "r²SCAN+rVV10": 2.89, "RPBE": 2.37, "rev-vdW-DF2": 2.82, "HSE06": 2.71}, {"member": "Cl", "note": "Bonds cut: 1 Si–Si. It had 3 of its 3 ligands already.", "r²SCAN+rVV10": 2.67, "RPBE": 1.55, "rev-vdW-DF2": 2.66, "HSE06": 2.14}, {"member": "Br", "note": "Bonds cut: 1 Si–Si. It had 3 of its 3 ligands already.", "r²SCAN+rVV10": 2.51, "RPBE": 1.0, "rev-vdW-DF2": 2.46, "HSE06": 1.8}], "agreement": {"margin": 0.03, "all methods": {"on_each_member's_sign": {"agree": 3, "disagree": 0}, "on_each_pair's_order": {"agree": 3, "disagree": 0}}, "RPBE against r²SCAN+rVV10": {"on_each_member's_sign": {"agree": 3, "disagree": 0}, "on_each_pair's_order": {"agree": 3, "disagree": 0}, "mean_difference": -1.05, "mean_absolute_difference_as_percent_of_the_mean_size": 39.0, "mean_absolute_difference_in_changes_between_members_as_percent_of_their_mean_size": 260.5}, "rev-vdW-DF2 against r²SCAN+rVV10": {"on_each_member's_sign": {"agree": 3, "disagree": 0}, "on_each_pair's_order": {"agree": 3, "disagree": 0}, "mean_difference": -0.0433, "mean_absolute_difference_as_percent_of_the_mean_size": 1.6, "mean_absolute_difference_in_changes_between_members_as_percent_of_their_mean_size": 15.8}, "HSE06 against r²SCAN+rVV10": {"on_each_member's_sign": {"agree": 3, "disagree": 0}, "on_each_pair's_order": {"agree": 3, "disagree": 0}, "mean_difference": -0.473, "mean_absolute_difference_as_percent_of_the_mean_size": 17.6, "mean_absolute_difference_in_changes_between_members_as_percent_of_their_mean_size": 139.5}}}, {"quantity": "the energy to take off SiX₂(g), in eV", "methods_and_checks": ["r²SCAN+rVV10. Each value is one local removal from the lowest structure that a search found, with ligands from within 5 Å. What stays behind was only relaxed, so a value is an upper bound, and can jump by several eV between members with the atom that was within reach and how well its hole heals. All the methods share those structures, so their agreement doesn't make such a jump a trend in etching. None has been checked against a measurement. RPBE, rev-vdW-DF2 and HSE06 are single points on the r²SCAN+rVV10 structures and lattice, and of those only rev-vdW-DF2 has dispersion. The cell keeps the untreated lattice, so a modified layer can be strained. Energies have no zero-point, thermal or spin–orbit terms, and none is a barrier."], "members": [{"member": "F", "note": "Bonds cut: 1 Si–Si and 1 Si–H. It had 2 of its 2 ligands already.", "r²SCAN+rVV10": 1.69, "RPBE": 0.83, "rev-vdW-DF2": 1.31, "HSE06": 1.26}, {"member": "Cl", "note": "Bonds cut: 1 Si–Si and 1 Si–H. It had 2 of its 2 ligands already.", "r²SCAN+rVV10": 1.74, "RPBE": 0.4, "rev-vdW-DF2": 1.42, "HSE06": 1.06}, {"member": "Br", "note": "Bonds cut: 1 Si–Si and 1 Si–H. It had 2 of its 2 ligands already.", "r²SCAN+rVV10": 1.59, "RPBE": -0.03, "rev-vdW-DF2": 1.26, "HSE06": 0.79}], "agreement": {"margin": 0.03, "all methods": {"on_each_member's_sign": {"agree": 2, "disagree": 0, "too_close_to_tell": 1}, "on_each_pair's_order": {"agree": 2, "disagree": 1}}, "RPBE against r²SCAN+rVV10": {"on_each_member's_sign": {"agree": 2, "disagree": 0, "too_close_to_tell": 1}, "on_each_pair's_order": {"agree": 2, "disagree": 1}, "mean_difference": -1.27, "mean_absolute_difference_as_percent_of_the_mean_size": 76.1, "mean_absolute_difference_in_changes_between_members_as_percent_of_their_mean_size": 506.7}, "rev-vdW-DF2 against r²SCAN+rVV10": {"on_each_member's_sign": {"agree": 3, "disagree": 0}, "on_each_pair's_order": {"agree": 3, "disagree": 0}, "mean_difference": -0.343, "mean_absolute_difference_as_percent_of_the_mean_size": 20.5, "mean_absolute_difference_in_changes_between_members_as_percent_of_their_mean_size": 40.0}, "HSE06 against r²SCAN+rVV10": {"on_each_member's_sign": {"agree": 3, "disagree": 0}, "on_each_pair's_order": {"agree": 2, "disagree": 1}, "mean_difference": -0.637, "mean_absolute_difference_as_percent_of_the_mean_size": 38.0, "mean_absolute_difference_in_changes_between_members_as_percent_of_their_mean_size": 246.7}}}, {"quantity": "the energy to take off SiX₄(g), in eV", "methods_and_checks": ["r²SCAN+rVV10. Each value is one local removal from the lowest structure that a search found, with ligands from within 5 Å. What stays behind was only relaxed, so a value is an upper bound, and can jump by several eV between members with the atom that was within reach and how well its hole heals. All the methods share those structures, so their agreement doesn't make such a jump a trend in etching. None has been checked against a measurement. RPBE, rev-vdW-DF2 and HSE06 are single points on the r²SCAN+rVV10 structures and lattice, and of those only rev-vdW-DF2 has dispersion. The cell keeps the untreated lattice, so a modified layer can be strained. Energies have no zero-point, thermal or spin–orbit terms, and none is a barrier."], "members": [{"member": "F", "note": "Bonds cut: 1 Si–Si and 1 Si–F. It had 3 of its 4 ligands, and took 1 from other atoms.", "r²SCAN+rVV10": 1.12, "RPBE": 0.56, "rev-vdW-DF2": 1.08, "HSE06": 0.79}, {"member": "Cl", "note": "Bonds cut: 1 Si–Si and 1 Si–Cl. It had 3 of its 4 ligands, and took 1 from other atoms.", "r²SCAN+rVV10": 1.4, "RPBE": 0.05, "rev-vdW-DF2": 1.39, "HSE06": 0.63}, {"member": "Br", "note": "Bonds cut: 1 Si–Si and 1 Si–Br. It had 3 of its 4 ligands, and took 1 from other atoms.", "r²SCAN+rVV10": 1.45, "RPBE": -0.38, "rev-vdW-DF2": 1.39, "HSE06": 0.45}], "agreement": {"margin": 0.03, "all methods": {"on_each_member's_sign": {"agree": 2, "disagree": 1}, "on_each_pair's_order": {"agree": 0, "disagree": 3}}, "RPBE against r²SCAN+rVV10": {"on_each_member's_sign": {"agree": 2, "disagree": 1}, "on_each_pair's_order": {"agree": 0, "disagree": 3}, "mean_difference": -1.25, "mean_absolute_difference_as_percent_of_the_mean_size": 94.2, "mean_absolute_difference_in_changes_between_members_as_percent_of_their_mean_size": 384.8}, "rev-vdW-DF2 against r²SCAN+rVV10": {"on_each_member's_sign": {"agree": 3, "disagree": 0}, "on_each_pair's_order": {"agree": 2, "disagree": 0, "too_close_to_tell": 1}, "mean_difference": -0.0367, "mean_absolute_difference_as_percent_of_the_mean_size": 2.8, "mean_absolute_difference_in_changes_between_members_as_percent_of_their_mean_size": 15.2}, "HSE06 against r²SCAN+rVV10": {"on_each_member's_sign": {"agree": 3, "disagree": 0}, "on_each_pair's_order": {"agree": 0, "disagree": 3}, "mean_difference": -0.7, "mean_absolute_difference_as_percent_of_the_mean_size": 52.9, "mean_absolute_difference_in_changes_between_members_as_percent_of_their_mean_size": 203.0}}}]}